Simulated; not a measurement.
{"formula": "Ag6Au5Ga", "space_group": "C2/m", "property": "plasma frequency and Fermi velocity", "method": {"name": "r²SCAN", "program": "The DFT code and BoltzTraP2 26.3.1", "known_error": "In our tests on 28 metals, its plasma frequencies missed the measured ones by 13% in the median and were mostly too high, most of all in the magnets Fe and FeSn, at 1.7 and 2.6 times the measured."}, "notes": ["The sums over the Fermi surface are at 300 K, without spin–orbit coupling. The plasma frequency is Drude's, unscreened. All electrons are taken to have one mean free path λ, which isn't calculated. Correlations that make electrons heavier are left out."], "caution": "Some of these results are doubtful; see the notes after them.", "values": {"plasma_frequency_eV": 7.0, "rms_fermi_velocity_1e5_m_per_s": 10.8, "resistivity_times_mean_free_path_1e-16_ohm_m2": 11.4, "lowest_plasma_frequency_eV": 6.63, "highest_plasma_frequency_eV": 7.26, "resistivity_times_mean_free_path_along_best_axis_1e-16_ohm_m2": 10.3, "resistivity_times_mean_free_path_along_worst_axis_1e-16_ohm_m2": 13.0}, "structure": {"cell": {"a": 9.644, "b": 8.648, "c": 5.029, "beta": 99.5}, "sites": [["Ag", "4i", 0.2496, 0, 0.742], ["Ag", "8j", 0.2492, 0.3349, 0.7516], ["Au", "2a", 0, 0, 0], ["Au", "4g", 0, 0.3361, 0], ["Au", "4h", 0, 0.1715, 0.5], ["Ga", "2d", 0, 0.5, 0.5]], "relaxed_in": "r²SCAN", "starting_structure": "a calculated one from the Alexandria database"}, "ground_state": {"method": "r²SCAN", "program": "dft", "energy_above_hull_meV_per_atom": 43, "magnetic_order": "none"}, "notes_on_the_results": {"notes": ["The plasma frequency is 7.26 eV at 2° from the normal to the ab plane, 7.09 along b and 6.63 at 2° from a, with a root mean square of 7.00. On their own k-mesh, these sums have 0.28 states per eV and atom at the Fermi level.", "The resistivity times λ is 10.3 × 10⁻¹⁶ Ω m² normal to the ab plane, 11.1 along b and 13.0 along a, with a harmonic mean of 11.4.", "A check of the slopes at some points suggests that the interpolation makes the plasma frequency about 4% too low."]}, "run_times": {"this_property": ["r²SCAN single point with band energies, 42 runs (12 atoms, 216 k-points): from 16 s (bands at 115 k-points) to 2.4 min (bands at 668 k-points) on 16 vCPUs (Intel Xeon), summing to 29 min.", "BoltzTraP2, band interpolation and Boltzmann transport, 4 runs (12 atoms, 6 bands): from 11 s (306 irreducible k-points) to 39 s (2,211 irreducible k-points) on 4 vCPUs (AMD EPYC), summing to 78 s.", "BoltzTraP2, band interpolation and Boltzmann transport, 2 runs (12 atoms, 6 bands): 95 s (6,014 irreducible k-points) and 9.7 min (13,358 irreducible k-points) on 32 vCPUs (Intel Xeon).", "Together these used 14 vCPU-hours."]}}